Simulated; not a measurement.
{"formula": "MnOs2O8", "space_group": "P-1", "property": "band gap", "method": {"name": "HSE06, without phonons or spin–orbit coupling", "program": "dft", "known_error": "In our tests on 44 magnetic insulators of 3d metals, HSE06 missed the measured gap, mostly an edge of absorption, by 0.7 eV on average, and was usually too wide."}, "notes": ["Whether the gap is direct is judged in the zone of the magnetic cell, which is twice as large as the crystal's primitive cell and folds its bands.", "Spin–orbit coupling, which is left out, may change this gap.", "The remaining notes are on the crystal's structure and ground state.", "The crystal's structure is within 0.1 Å of space group C2/m.", "r²SCAN+rVV10 can choose the wrong magnetic order, or give one to a crystal that really has none."], "caution": "Some of these results are doubtful; see the notes after them.", "structure": {"cell": {"a": 5.27, "b": 5.331, "c": 5.371, "alpha": 68.13, "beta": 85, "gamma": 84.95}, "sites": [["Mn", "1a", 0, 0, 0], ["Os", "2i", 0.2958, 0.6433, 0.6379], ["O", "2i", 0.1579, 0.3608, 0.8784], ["O", "2i", 0.1633, 0.8897, 0.3571], ["O", "2i", 0.2978, 0.8443, 0.8433], ["O", "2i", 0.36, 0.4027, 0.3995]], "relaxed_in": "r²SCAN+rVV10", "starting_structure": "a calculated one from the Open Quantum Materials Database"}, "values": {"band_gap_eV": 1.11, "gap_type": "direct", "least_direct_gap_eV": 1.11, "band_gap_with_spin_orbit_eV": null}, "ground_state": {"method": "r²SCAN+rVV10", "program": "dft", "energy_above_hull_meV_per_atom": 147, "band_gap_eV": 0.13, "band_gap_with_spin_orbit_eV": 0.16, "magnetic_order": "antiferromagnetic", "kind_of_order_is_decided_in_this_method": false}, "notes_on_the_results": {"notes": ["HSE06 can hold up moments and open a false gap in a compound of a 4d or 5d metal that is really a metal, as many ruthenates and molybdates are.", "HSE06 with spin–orbit coupling isn't set up here for magnets. The change that the coupling makes in r²SCAN+rVV10 would leave a gap of 1.14 eV, but what it does to this partly filled shell there needn't hold in HSE06.", "The remaining notes are on the crystal's structure and ground state.", "The crystal's relaxation began in space group P-3 with 11 atoms in the primitive cell, and didn't keep that symmetry.", "The magnetic order is undecided, since the states that were compared may fill their orbitals differently."]}, "run_times": {"this_property": ["HSE06 single point with band energies (22 atoms, 32 k-points, bands at 5 k-points, spin-polarised): 56 s on 16 vCPUs (AMD EPYC)."]}}